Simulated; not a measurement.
{"formula": "La3Pd7Ge2", "space_group": "I4/mmm", "property": "orbital make-up of the electronic states", "method": {"name": "r²SCAN, with Löwdin's projections of the states", "program": "our DFT code", "known_error": "In our tests on 61 crystals, our DFT code and VASP agreed within 0.05 eV on a centre and 1 point on a share nine times in ten, but another choice of orbitals often changes a share by 10 to 60% of itself, and typically moves a centre by 0.1 eV, or by 0.3 for an early metal's d and 0.7 for a metal's p."}, "notes": ["Our DFT code projects the states on free atoms' orbitals, made orthogonal by Löwdin's method, and our own script averages over energy, so counts and shares are approximate.", "A shell's centre is the mean energy of the middle 80% of its filled states, over all its element's atoms, and its marks are the means around their 10% and 90% points. Its count includes its share of the bonds, so a formally empty shell has one too.", "Energies are from the Fermi level, and states are counted down to −12 eV, or −17 for La 5d, Ge 4s and Ge 4p. A shell may have gaps between its marks, so its centre is a mean and needn't be a level. Weight in a distant band can pull a mark far out, and the centre too.", "Densities of states are of both spins, and are converged to about 5%, except beside narrow peaks and in dips. Those at the Fermi level are averaged over about 0.1 eV, so beside a steep edge they take in its tail.", "The rest of the states lies in shells that aren't named, such as most elements' outer s, or in no orbital, as between the atoms. Most metals' empty p shells aren't projected on, so their neighbours' counts and shares take in part of that weight.", "The d shell of La is wide enough to take in part of the neighbours' states, so its weight in the filled states and at the Fermi level can be too high.", "The f shell of La is empty in the free atom, so its count is mixed in from other states, and its weight in the filled states and at the Fermi level depends much on the projection."], "structure": {"cell": {"a": 4.166, "c": 27.953}, "sites": [["La", "2a", 0, 0, 0], ["La", "4e", 0, 0, 0.1743], ["Pd", "2b", 0, 0, 0.5], ["Pd", "4e", 0, 0, 0.2821], ["Pd", "8g", 0, 0.5, 0.0778], ["Ge", "4e", 0, 0, 0.3741]], "relaxed_in": "r²SCAN", "starting_structure": "a calculated one from the Alexandria database"}, "values": {"filled_shells": {"La 5d": {"electrons_per_atom": 2.1, "centre_eV": -2.73, "lower_mark_eV": -5.6, "upper_mark_eV": -0.4}, "La 4f": {"electrons_per_atom": 0.2, "centre_eV": -2.48, "lower_mark_eV": -4.3, "upper_mark_eV": -0.4}, "Pd 4d": {"electrons_per_atom": 9.3, "centre_eV": -3.18, "lower_mark_eV": -4.6, "upper_mark_eV": -2.0}, "Ge 4s": {"electrons_per_atom": 1.4, "centre_eV": -9.28, "lower_mark_eV": -9.9, "upper_mark_eV": -4.0}, "Ge 4p": {"electrons_per_atom": 2.8, "centre_eV": -3.38, "lower_mark_eV": -5.2, "upper_mark_eV": -0.5}}, "states_at_the_fermi_level_per_eV_per_atom": 0.54, "mean_states_per_eV_per_atom_in_ranges_from_the_fermi_level": {"−1.5 to 0 eV": 0.41, "−0.3 to 0 eV": 0.5, "0 to 0.3 eV": 0.49, "0 to 1.5 eV": 0.49}, "shares_at_the_fermi_level_percent": {"La 5d": 30, "Pd 4d": 25, "Ge 4p": 20, "La 4f": 3, "Ge 4s": 1, "the rest": 21}, "states_at_the_fermi_level_per_eV_per_atom_of_its_element": {"La 5d": 0.64, "La 4f": 0.066, "Pd 4d": 0.23, "Ge 4s": 0.029, "Ge 4p": 0.64}}, "ground_state": {"method": "r²SCAN", "program": "our DFT code", "energy_above_hull_meV_per_atom": 97, "magnetic_order": "none"}, "notes_on_the_results": {"notes": ["Within 1.5 eV of the Fermi level the density of states, per eV and atom and averaged over about 0.1 eV, is highest (0.80) at +1.20 eV. Within 1.5 eV of the Fermi level it is lowest (0.29) at +0.80 eV."]}, "run_times": {"this_property": ["Our DFT code, r²SCAN single point with density of states (12 atoms, 9×9×9 k-mesh, 16×16×16 k-mesh for the density of states): 34 s on 16 vCPUs (AMD EPYC)."]}}